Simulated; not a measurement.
{"formula": "NiIrZnIn", "space_group": "F-43m", "property": "Bader charges", "method": {"name": "r²SCAN, with Bader's analysis of the density", "program": "our DFT code", "known_error": "In our tests on over 100 crystals, our DFT code's and VASP's mean charges of an element differed by 0.01 e in the median, and by about 0.3 e at most, in perchlorates, where our DFT code's match a calculation with all the electrons."}, "notes": ["A Bader charge is not an oxidation state: in a salt it's usually smaller, and in an alloy it also counts how the atoms share the space.", "Our own script averages the atoms' charges, and gives any maximum of the density on a bond between two like atoms of a non-metal or metalloid to those atoms.", "Electrons between the atoms, as in an electride, count as an atom's unless the density has a maximum there.", "The values leave out spin–orbit coupling."], "caution": "The crystal's structure or ground state is in some doubt; see the notes after the results.", "structure": {"cell": {"a": 6.145}, "sites": [["Ni", "4a", 0, 0, 0], ["Ir", "4b", 0.5, 0.5, 0.5], ["Zn", "4c", 0.25, 0.25, 0.25], ["In", "4d", 0.75, 0.75, 0.75]], "relaxed_in": "r²SCAN", "starting_structure": "a calculated one from the Alexandria database"}, "values": {"mean_charges_e": {"Ni": -0.05, "Ir": -1.12, "Zn": 0.46, "In": 0.71}, "mean_basin_volumes_Å3": {"Ni": 12.5, "Ir": 20.2, "Zn": 11.3, "In": 14.0}}, "ground_state": {"method": "r²SCAN", "program": "our DFT code", "energy_above_hull_meV_per_atom": 79, "magnetic_order": "ferromagnetic", "kind_of_order_is_decided_in_this_method": false}, "notes_on_the_results": {"notes": ["The remaining notes are on the crystal's structure and ground state.", "The magnetic order is undecided, since the lowest states are too close to rank with confidence. DFT often gives a metal weak moments that the real one lacks, so this one's may not be real."]}, "run_times": {"this_property": ["Our DFT code, r²SCAN single point with Bader charges (4 atoms, 16×16×16 k-mesh, spin-polarised): 46 s on 4 vCPUs (AMD EPYC)."]}}